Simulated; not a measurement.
{"formula": "C17H15BrO3S", "space_group": "P-1", "property": "effective masses", "method": {"name": "r²SCAN+rVV10 without spin–orbit coupling or phonons, as the bare bands' conductivity masses, averaged over each edge's carriers at 300 K", "program": "The DFT code and BoltzTraP2 26.3.1"}, "notes": ["A carrier's mass is the harmonic mean over directions.", "The distance to the next band is the least at one k-point, among the states within 0.1 eV of the edge.", "A density-of-states mass gives the effective density of states at 300 K, and can lie under the conductivity mass where a band isn't parabolic.", "Values are capped at 50 mₑ. A heavier mass is only rough, and the interpolation's noise can make it far too light.", "Coordinates of k are in the reciprocal axes of the conventional cell.", "The remaining notes are on the crystal's structure and ground state.", "In a crystal of molecules, the gap in r²SCAN+rVV10 was typically 35 to 45% narrower than by G₀W₀ in our tests."], "values": {"electron_mass_mₑ": 8.9, "electron_masses_by_direction_mₑ": {"at 2° from [10−1]": 3.8, "at 8° from b": 22, "at 22° from [1−11]": 37}, "electron_density_of_states_mass_mₑ": 9.4, "effective_density_of_conduction_states_at_300_K_per_cm3": 7.3e+20, "conduction_bottom_at": "zone-boundary point k = (0, 0.5, 0.5)", "distance_to_the_next_conduction_band_eV": 0.03, "hole_mass_mₑ": 11, "hole_masses_by_direction_mₑ": {"at 3° from [1−10]": 5.3, "at 16° from [110]": 13, "normal to the ab plane": "over 50"}, "hole_density_of_states_mass_mₑ": 10, "effective_density_of_valence_states_at_300_K_per_cm3": 7.9e+20, "valence_top_at": "near k = (0.22, 0.09, 0.47)", "distance_to_the_next_valence_band_eV": 0.11}, "structure": {"cell": {"a": 7.902, "b": 9.808, "c": 9.97, "alpha": 78.73, "beta": 78.93, "gamma": 77.73}, "sites": [["C", "2i", 0.0292, 0.2943, 0.3944], ["C", "2i", 0.0725, 0.5625, 0.6371], ["C", "2i", 0.0966, 0.186, 0.3202], ["C", "2i", 0.1678, 0.1227, 0.5342], ["C", "2i", 0.1884, 0.072, 0.4094], ["C", "2i", 0.2168, 0.1141, 0.7779], ["C", "2i", 0.237, 0.0496, 0.6507], ["C", "2i", 0.25, 0.3839, 0.9725], ["C", "2i", 0.269, 0.2498, 0.0514], ["C", "2i", 0.2785, 0.6027, 0.1944], ["C", "2i", 0.2844, 0.9366, 0.3973], ["C", "2i", 0.3326, 0.9147, 0.6373], ["C", "2i", 0.3544, 0.8626, 0.5133], ["C", "2i", 0.3967, 0.4319, 0.8929], ["C", "2i", 0.4206, 0.7868, 0.0266], ["C", "2i", 0.4338, 0.1638, 0.0528], ["C", "2i", 0.4373, 0.6527, 0.1082], ["H", "2i", -0.0052, 0.4829, 0.6371], ["H", "2i", 0.0907, 0.185, 0.794], ["H", "2i", 0.1148, 0.547, 0.7372], ["H", "2i", 0.1219, 0.4502, 0.9725], ["H", "2i", 0.188, 0.5463, 0.558], ["H", "2i", 0.1723, 0.6224, 0.1333], ["H", "2i", 0.2241, 0.0335, 0.8697], ["H", "2i", 0.2309, 0.6601, 0.2822], ["H", "2i", 0.3198, 0.1762, 0.7684], ["H", "2i", 0.3029, 0.8927, 0.303], ["H", "2i", 0.3071, 0.49, 0.2352], ["H", "2i", 0.2918, 0.8528, 0.027], ["H", "2i", 0.3899, 0.85, 0.7242], ["H", "2i", 0.3814, 0.537, 0.832], ["H", "2i", 0.4474, 0.0589, 0.1139], ["O", "2i", 0.0711, 0.7163, 0.8897], ["O", "2i", 0.0702, 0.2568, 0.5247], ["O", "2i", 0.1035, 0.0383, 0.1345], ["S", "2i", 0.0826, 0.185, 0.1484], ["Br", "2i", 0.492, 0.6785, 0.5033]], "relaxed_in": "r²SCAN+rVV10", "starting_structure": "a measured one from the Crystallography Open Database"}, "ground_state": {"method": "r²SCAN+rVV10", "program": "dft", "energy_above_hull_meV_per_atom": 208, "magnetic_order": "none"}, "notes_on_the_results": {"notes": ["Holes, whose edge lies at a point near k = (0.22, 0.09, 0.47): 5.30 mₑ at 3° from [1−10], 13.4 at 16° from [110] and 500 normal to the ab plane, with a harmonic mean of 11.3. Their density-of-states mass, with all bands and valleys, is 10.0 mₑ. At the edge's own wavevector, the next band lies 0.29 eV lower. Among the states within 0.1 eV of the edge, that vertical distance falls to about 0.11 eV."], "on_the_method": {"known_error": "We have no test on crystals of molecules or on bands as narrow as its electrons' and holes', whose masses depend strongly on the functional, and whose real carriers often hop as small polarons."}}, "run_times": {"this_property": ["r²SCAN+rVV10 single point with band energies, 5 runs (74 atoms, 12 k-points): from 17 s (bands at 1 k-point) to 3.0 min (bands at 279 k-points) on 16 vCPUs (Intel Xeon), summing to 8.2 min.", "BoltzTraP2, band interpolation and Boltzmann transport (74 atoms, 8 bands, 281 irreducible k-points): 4 s on 4 vCPUs (AMD EPYC).", "Together these used 2.2 vCPU-hours."]}}